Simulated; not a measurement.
{"formula": "Zr2SeS3", "space_group": "Pmn2_1", "property": "Seebeck coefficient against doping and temperature", "of": {"carriers": "electrons"}, "method": {"name": "Boltzmann equation at a constant relaxation time, on r²SCAN's bands with spin–orbit coupling and without rVV10", "program": "The DFT code and BoltzTraP2 26.3.1", "known_error": "In our only tests with gaps over 1 eV in r²SCAN, on three oxides and TiCoSb, whose gaps reach 2.2 eV, it fell short of all 14 measured coefficients, typically by a third. Our checks add no k-points between the lines that a note describes, so a value can occasionally be off by several times what they show, above all where many bands cross near an edge, as in a supercell."}, "notes": ["Each mass is that of one parabolic band with as many electrons and the same conductivity or Seebeck coefficient. Those are of the electrons alone, and count the undoped crystal's own among them.", "While one sign of carrier conducts, the coefficient depends on how the relaxation time changes with energy, and not on its length. The second set of values has scattering in proportion to the density of states, which in doped crystals missed measurements by more, nearly always falling short, and sometimes had the wrong sign.", "Doping only moves the Fermi level in the static crystal's bands, which is crude at 10²¹ per cm³. Phonon drag and polarons are left out, and whether the crystal can be so doped or so heated isn't calculated."], "caution": "Some of these results are doubtful; see the notes after them.", "values": {"net_doping_per_cm3": [1e+18, 1e+19, 1e+20, 1e+21], "seebeck_coefficient_microvolt_per_K": {"300 K": [-620, -422, -235, -97], "600 K": [-728, -530, -334, -154], "900 K": [-535, -575, -382, -190]}, "seebeck_coefficient_with_scattering_by_density_of_states_microvolt_per_K": {"300 K": [-561, -363, -171, -67], "600 K": [-666, -468, -275, -121], "900 K": [-260, -522, -335, -158]}, "seebeck_coefficient_by_axis_microvolt_per_K": {"a": {"300 K": [-653, -456, -268, -104], "600 K": [-748, -550, -352, -160], "900 K": [-596, -586, -391, -194]}, "b": {"300 K": [-600, -403, -214, -89], "600 K": [-711, -513, -319, -148], "900 K": [-632, -568, -373, -186]}, "c": {"300 K": [-644, -448, -261, -93], "600 K": [-720, -534, -337, -144], "900 K": [715, -325, -368, -174]}}, "conductivity_over_relaxation_time_1e18_per_ohm_m_s": {"300 K": [0.031, 0.31, 3.0, 29], "600 K": [0.029, 0.29, 2.9, 29], "900 K": [0.039, 0.29, 2.9, 28]}, "conductivity_over_relaxation_time_by_axis_1e18_per_ohm_m_s": {"a": {"300 K": [0.033, 0.33, 3.4, 44], "600 K": [0.04, 0.4, 4.1, 44], "900 K": [0.055, 0.42, 4.2, 43]}, "b": {"300 K": [0.058, 0.58, 5.5, 43], "600 K": [0.048, 0.48, 4.7, 42], "900 K": [0.056, 0.44, 4.3, 41]}, "c": {"300 K": [0.0004, 0.004, 0.041, 0.48], "600 K": [0.00044, 0.0043, 0.044, 0.44], "900 K": [0.007, 0.005, 0.042, 0.4]}}, "undoped_seebeck_coefficient_microvolt_per_K": {"600 K": 31, "900 K": -4}, "undoped_seebeck_coefficient_with_scattering_by_density_of_states_microvolt_per_K": {"600 K": 518, "900 K": 309}, "undoped_seebeck_coefficient_by_axis_microvolt_per_K": {"a": {"600 K": -116, "900 K": -127}, "b": {"600 K": -420, "900 K": -268}, "c": {"600 K": 1035, "900 K": 727}}, "undoped_conductivity_over_relaxation_time_1e18_per_ohm_m_s": {"600 K": 0.00048, "900 K": 0.027}, "undoped_conductivity_over_relaxation_time_by_axis_1e18_per_ohm_m_s": {"a": {"600 K": 0.00058, "900 K": 0.035}, "b": {"600 K": 0.00054, "900 K": 0.031}, "c": {"600 K": 0.00032, "900 K": 0.017}}, "undoped_carriers_of_each_sign_per_cm3": {"600 K": 7600000000000000.0, "900 K": 4.6e+17}, "fermi_level_above_the_conduction_band_bottom_eV": {"300 K": [-0.12, -0.06, 0.01, 0.12], "600 K": [-0.3, -0.18, -0.06, 0.1], "900 K": [-0.49, -0.33, -0.14, 0.07]}, "conductivity_mass_in_electron_masses": {"300 K": [0.92, 0.92, 0.94, 0.97], "600 K": [0.96, 0.96, 0.96, 0.97], "900 K": [0.98, 0.98, 0.98, 1.0]}, "seebeck_mass_in_electron_masses": {"300 K": [2.7, 2.7, 2.8, 3.5], "600 K": [3.1, 3.1, 3.1, 3.2], "900 K": [3.0, 3.0, 3.0, 2.9]}, "highest_power_factor_over_relaxation_time_1e10_W_per_m_K2_s": {"300 K": 27, "600 K": 69, "900 K": 100}, "doping_at_that_power_factor_per_cm3": {"300 K": 9e+20, "600 K": 1e+21, "900 K": 1e+21}, "seebeck_coefficient_at_that_power_factor_microvolt_per_K": {"300 K": -105, "600 K": -154, "900 K": -190}, "gap_of_these_bands_eV": 1.04}, "structure": {"cell": {"a": 3.703, "b": 6.414, "c": 12.077}, "sites": [["Zr", "2a", 0, 0.0809, 0], ["Zr", "2a", 0, 0.4149, 0.4979], ["Se", "2a", 0, 0.7504, 0.3647], ["S", "2a", 0, 0.0827, 0.6166], ["S", "2a", 0, 0.4153, 0.1155], ["S", "2a", 0, 0.7496, 0.8797]], "relaxed_in": "r²SCAN+rVV10", "starting_structure": "a calculated one from the Open Quantum Materials Database"}, "ground_state": {"method": "r²SCAN+rVV10", "program": "dft", "energy_above_hull_meV_per_atom": 6, "magnetic_order": "none"}, "notes_on_the_results": {"notes": ["The undoped crystal's own electrons and holes change the coefficient by 10 μV/K or more up to 10¹⁸ per cm³ at 900 K, and the second set's often at heavier doping and lower temperature too. Those values hang on the gap, and on giving electrons and holes the same relaxation time. r²SCAN usually makes a gap too narrow. HSE06 gives these bands a gap of 1.45 eV.", "The bands have a gap of 1.04 eV, against a gap of 1.11 eV without spin–orbit coupling.", "The sums count the calculated bands' states within 1.2 eV of the band edges, with BoltzTraP2's limit on the Fermi function's argument (fd._FD_XMAX) set to 60. For the second set, our script finds the mean squared velocity at each energy in bins of 0.005 meV, on up to eight randomly shifted k-meshes.", "BoltzTraP2 interpolated the bands from 543 k-points that symmetry leaves distinct, and misses further points near the edges by about 1 meV. The crystal's lattice planes lie up to 12.1 Å apart, so each k-point near a band edge was put on a line of 12 across the zone, at right angles to those planes. As a check, the sums were repeated with lines of half as many, and with a Fourier series that is smoother from one line to the next, each time with other random shifts. That changes the given tables of Seebeck coefficients and conductivities by 2% or less, with a coefficient's size taken as at least 86 μV/K and at most 500.", "The undoped values hang on the gap, and the coefficient above all on the assumption that electrons and holes have the same relaxation time. At 900 K the two sets disagree even in its sign, so the bands alone don't settle it. At 600 K they hold only for a perfect crystal, since a real one's defects can outnumber so few carriers. At 300 K so few carriers cross the gap that they aren't given.", "The values without an axis are for grains of all orientations side by side. It can conduct under 5% as well along c as it does at best, so the coefficient there is of little use, and a few carriers of the other sign can set it.", "The highest power factor is sought among the dopings of 10¹⁷ to 10²¹ per cm³ that give the coefficient the carriers' own sign, and leave the Fermi level within 0.5 eV of the gap. At 600 and 900 K it is still rising at one of those limits.", "The remaining notes are on the crystal's structure and ground state.", "At its size, the gap in r²SCAN+rVV10 is typically 20 to 40% too narrow, by our tests, and can be under half the real one."]}, "run_times": {"this_property": ["r²SCAN single point, 2 runs (12 atoms): 10 s (30 k-points) and 23 s (150 k-points) on 4 vCPUs (AMD EPYC).", "r²SCAN single point with band energies (12 atoms, 30 k-points, bands at 66 k-points): 11 s on 16 vCPUs (AMD EPYC).", "r²SCAN single point with band energies (12 atoms, 30 k-points, bands at 14 k-points): 15 s on 4 vCPUs (AMD EPYC).", "r²SCAN+SOC single point with band energies, 3 runs (12 atoms, 30 k-points): from 26 s (bands at 36 k-points) to 88 s (bands at 145 k-points) on 16 vCPUs, summing to 2.5 min.", "r²SCAN+SOC single point with band energies (12 atoms, 30 k-points, bands at 236 k-points): 3.6 min on 16 vCPUs (Intel Xeon).", "BoltzTraP2, band interpolation and Boltzmann transport, 3 runs (12 atoms, 24 bands): from 15 s (438 irreducible k-points) to 21 s (543 irreducible k-points) on 4 vCPUs (AMD EPYC), summing to 55 s.", "Together these used 1.8 vCPU-hours."]}}